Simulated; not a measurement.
{"formula": "Ti9ZnAl2", "space_group": "P4/mmm", "property": "electric field gradients and quadrupole couplings", "method": {"name": "r²SCAN", "program": "dft", "known_error": "In our tests on 74 crystals, none a known magnet or with a U, 83 quadrupole couplings lay typically 10% from the measured ones, but small ones can be far off, and in four salts with nearly degenerate d orbitals Fe's Mössbauer splittings were mostly 1.6 to 3 times too large."}, "notes": ["The gradients are for atoms at rest. Vzz is the tensor's principal value of largest size. A coupling is the size of eQVzz/h, for the isotope's tabulated quadrupole moment Q (Stone, IAEA, INDC(NDS)-0833, 2021). A site's number counts its element's sites in the structure's order.", "The gradients are those of the magnetic state, whose order, uneven filling of the orbitals or slight distortion can give a site a gradient or an asymmetry that the structure's symmetry forbids. Where it makes a site's atoms differ, the largest is given. An NQR line leaves out the hyperfine field of that order, which would split it."], "caution": "Some of these results are doubtful; see the notes after them.", "values": {"sites": {"Ti1": {"Vzz_1e21_V_per_m2": -1.03, "asymmetry": 0.0, "isotope": "49Ti", "quadrupole_coupling_size_MHz": 6.15, "highest_NQR_line_MHz": 1.32}, "Ti2": {"Vzz_1e21_V_per_m2": -1.71, "asymmetry": 0.47, "isotope": "49Ti", "quadrupole_coupling_size_MHz": 10.2, "highest_NQR_line_MHz": 2.13}, "Ti3": {"Vzz_1e21_V_per_m2": -1.91, "asymmetry": 0.0, "isotope": "49Ti", "quadrupole_coupling_size_MHz": 11.4, "highest_NQR_line_MHz": 2.45}, "Ti4": {"Vzz_1e21_V_per_m2": -1.44, "asymmetry": 0.48, "isotope": "49Ti", "quadrupole_coupling_size_MHz": 8.61, "highest_NQR_line_MHz": 1.8}, "Zn": {"Vzz_1e21_V_per_m2": 0.09, "asymmetry": 0.0, "isotope": "67Zn", "quadrupole_coupling_size_MHz": 0.274, "highest_NQR_line_MHz": 0.082}, "Al": {"Vzz_1e21_V_per_m2": -0.22, "asymmetry": 0.0, "Vzz_axis": "along c", "isotope": "27Al", "quadrupole_coupling_size_MHz": 0.788, "highest_NQR_line_MHz": 0.236}}}, "structure": {"cell": {"a": 4.046, "c": 12.055}, "sites": [["Ti", "1a", 0, 0, 0], ["Ti", "2e", 0, 0.5, 0.5], ["Ti", "2g", 0, 0, 0.3309], ["Ti", "4i", 0, 0.5, 0.1657], ["Zn", "1c", 0.5, 0.5, 0], ["Al", "2h", 0.5, 0.5, 0.332]], "relaxed_in": "r²SCAN", "starting_structure": "a calculated one from the Alexandria database"}, "ground_state": {"method": "r²SCAN", "program": "dft", "energy_above_hull_meV_per_atom": 22, "magnetic_order": "antiferromagnetic"}, "notes_on_the_results": {"notes": ["By Löwdin's projections, Al's p orbital along the axis of Vzz holds 0.97 electrons, and the two across it 0.93 each on average. These counts move charge from anions to cations, so they compare only between sites with like neighbours, and to about 0.03 electron. In our tests an imbalance of under 0.2 electron followed the gradient poorly.", "At Ti1, Ti2, Ti3, Ti4 and Zn, a coarser mesh of k-points may change the gradient by up to a quarter, or by 0.04 × 10²¹ V/m² where it is small.", "The remaining notes are on the crystal's structure and ground state.", "DFT often gives a metal weak moments that the real one lacks, so this one's may not be real."]}, "run_times": {"this_property": ["r²SCAN single point with electric field gradients, 2 runs (24 atoms, spin-polarised): 53 s (242 k-points) and 67 s (484 k-points) on 16 vCPUs (AMD EPYC).", "r²SCAN single point (24 atoms, 242 k-points, spin-polarised): 62 s on 16 vCPUs (AMD EPYC).", "Together these used 49 vCPU-minutes."]}}